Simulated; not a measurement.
{"formula": "C17H11IN6", "space_group": "Cc", "property": "refractive index and optical absorption", "method": {"name": "r²SCAN+rVV10 by independent particles, moved to HSE06's gap, without excitons, local fields, phonons or spin–orbit coupling", "program": "dft", "known_error": "In our tests on three crystals of molecules or rare-gas atoms the refractive index was 6 to 9% too high, partly because their relaxed cells are denser than the measured ones."}, "notes": ["Local fields, which are strong in a molecule or a molecular ion, would lower the index most along its bonds, and can halve the birefringence. If p, d or f levels of I form a band edge, spin–orbit coupling mixes them, which can brighten a weak or forbidden transition, though not one that parity forbids, and can shrink the spread between polarisations.", "The onsets rest on HSE06's gap, which is too narrow in such crystals, and leave out excitons, which lower a real edge and so take back much of that error, or reverse it. In our two tests, that gap lay 0.3 and 0.4 eV above the measured edge of absorption.", "Coordinates of k are in the reciprocal axes of the conventional cell.", "The remaining notes are on the crystal's structure and ground state.", "With spin–orbit coupling a gap in r²SCAN+rVV10 is usually too narrow, so it needn't be nearer the real one than the gap without."], "caution": "Some of these results are doubtful; see the notes after them.", "structure": {"cell": {"a": 13.326, "b": 12.874, "c": 10.821, "beta": 113.48}, "sites": [["C", "4a", 0, -0.0092, 0], ["C", "4a", 0.0058, 0.0963, 0.9742], ["C", "4a", 0.0253, 0.3964, 0.7212], ["C", "4a", 0.0572, 0.0784, 0.4541], ["C", "4a", 0.105, 0.3916, 0.9667], ["C", "4a", 0.1176, 0.0403, 0.3848], ["C", "4a", 0.1193, 0.0664, 0.8654], ["C", "4a", 0.3113, 0.3097, 0.7431], ["C", "4a", 0.3363, 0.0944, 0.6908], ["C", "4a", 0.3654, 0.1749, 0.6209], ["C", "4a", 0.3538, 0.2255, 0.2117], ["C", "4a", 0.362, 0.2801, 0.6546], ["C", "4a", 0.3599, 0.1935, 0.0925], ["C", "4a", 0.4259, 0.2243, 0.4618], ["C", "4a", 0.4346, 0.196, 0.3334], ["C", "4a", 0.446, 0.326, 0.517], ["C", "4a", 0.4471, 0.1321, 0.0974], ["H", "4a", 0.0548, 0.1614, 0.4701], ["H", "4a", 0.071, 0.4368, 0.0258], ["H", "4a", 0.0948, 0.445, 0.734], ["H", "4a", 0.1675, 0.4357, 0.9495], ["H", "4a", 0.1623, 0.0923, 0.3463], ["H", "4a", 0.1664, 0.0985, 0.8126], ["H", "4a", 0.1373, 0.3187, 1.0188], ["H", "4a", 0.2868, 0.2723, 0.214], ["H", "4a", 0.2973, 0.2167, -0.0032], ["H", "4a", 0.4503, 0.4652, 0.0527], ["H", "4a", 0.4554, 0.1061, 0.0068], ["N", "4a", 0.0178, 0.3653, 0.8361], ["N", "4a", 0.0651, 0.1338, 0.909], ["N", "4a", 0.2693, 0.3295, 0.8152], ["N", "4a", 0.3112, 0.0315, 0.7492], ["N", "4a", 0.3915, 0.1491, 0.5184], ["N", "4a", 0.4073, 0.3533, 0.608], ["I", "4a", 0.1343, 0.3398, 0.3439]], "relaxed_in": "r²SCAN+rVV10", "starting_structure": "a measured one from the Crystallography Open Database"}, "values": {"refractive_index_at_long_wavelengths": 1.87, "electronic_permittivity": 3.51, "refractive_index_at_589_nm": 2.21, "refractive_index_at_589_nm_by_polarisation": {"along b": 2.09, "at 28° from c": 2.14, "at 51° from a": 2.38}, "birefringence_at_long_wavelengths": 0.302, "birefringence_at_589_nm": 0.289, "abbe_number": null, "onset_of_direct_absorption_at_1_per_μm_eV": 2.13, "onset_above_band_gap_eV": 0.01, "onset_of_direct_absorption_at_10_per_μm_eV": 3.54, "direct_absorption_at_589_nm_per_μm": 0, "efficiency_of_an_ideal_solar_cell_0.5_μm_thick_by_direct_absorption_percent": 16.6}, "ground_state": {"method": "r²SCAN+rVV10", "program": "dft", "energy_above_hull_meV_per_atom": 308, "magnetic_order": "none"}, "notes_on_the_results": {"notes": ["Every transition is moved up by 0.62 eV, which makes the least direct gap 2.13 eV, as in HSE06. That is also its band gap, to within 0.02 eV.", "The transition across r²SCAN+rVV10's least direct gap, at the zone-boundary point k = (0, 1, 0), is weak: its Kane energy 2|p|²/m is 0.11 eV, as a mean over polarisations. The first transition at that point whose mean Kane energy is 1 eV or more lies 1.46 eV higher.", "Some polarisation reaches 1 per μm at 2.13 eV, and at 2.35 eV all of them do, a spread of 0.22 eV. The first polarisation lies at 49° from a and the last at 32° from c, 84° apart.", "Up to 9 eV, the mean ε₂, smoothed by 0.1 eV, has 8 peaks, of which the lowest in energy and the most prominent are 0.84 at 2.3 eV, 4.7 at 3.8 eV, 2.6 at 5.1 eV and 4.8 at 6.0 eV.", "The mean index doesn't rise from 656 nm to 486, where it is 2.01 and 1.97, so it has no Abbe number.", "Sunlight (AM1.5G) offers 12.2 mA/cm² above the band gap of 2.12 eV, of which a film 500 nm thick on a mirror, with no reflection at its front, absorbs 9.9. With only the radiative loss of a perfect absorber with that gap, a film's efficiency would be 16.6%.", "Spin–orbit coupling, which is left out, narrows the least direct gap by 0.22 eV, and may move the onsets by as much. The absorption at 589 nm could then be much stronger.", "The remaining notes are on the crystal's structure and ground state.", "Its volume ends 6% smaller than in the measured structure from which it began. The calculation leaves out thermal and zero-point expansion.", "In our tests on crystals of molecules, so narrow a gap in r²SCAN+rVV10 was typically 25 to 40% narrower than HSE06's, which may itself be too narrow."]}, "run_times": {"this_property": ["HSE06 single point with band energies (70 atoms, 12 k-points, bands at 3 k-points): 39 s on 32 vCPUs (Intel Xeon).", "r²SCAN+rVV10 single point with independent-particle optics (70 atoms, 3×3×3 k-mesh, 316 bands, k·p interpolation between the k-points): 53 s on 16 vCPUs (AMD EPYC).", "r²SCAN+rVV10 single point with independent-particle optics (70 atoms, 3×3×3 k-mesh, 1 k-point for the optics, 95 empty bands): 36 s on 16 vCPUs (AMD EPYC).", "Together these used 45 vCPU-minutes."]}}